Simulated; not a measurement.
{"formula": "SbS24I3", "space_group": "R3m", "property": "Bader charges", "method": {"name": "r²SCAN+rVV10, with Bader's analysis of the density", "program": "our DFT code", "known_error": "In our tests on over 100 crystals, our DFT code's and VASP's mean charges of an element differed by 0.01 e in the median, and by about 0.3 e at most, in perchlorates, where our DFT code's match a calculation with all the electrons."}, "notes": ["A Bader charge is not an oxidation state: in a salt it's usually smaller, and in an alloy it also counts how the atoms share the space.", "Our own script averages the atoms' charges, and gives any maximum of the density on a bond between two like atoms of a non-metal or metalloid to those atoms.", "The values leave out spin–orbit coupling.", "The remaining notes are on the crystal's structure and ground state.", "In a crystal of molecules, the gap in r²SCAN+rVV10 was typically 35 to 45% narrower than by G₀W₀ in our tests."], "structure": {"cell": {"a": 24.837, "c": 4.33}, "sites": [["Sb", "3a", 0, 0, 0.0201], ["S", "9b", 0.0914, 0.9086, 0.0435], ["S", "9b", 0.2005, 0.7995, 0.0712], ["S", "18c", 0.039, 0.2131, 0.2747], ["S", "18c", 0.0407, 0.4247, 0.7301], ["S", "18c", 0.1175, 0.3681, 0.3007], ["I", "9b", 0.2777, 0.7223, 0.3591]], "relaxed_in": "r²SCAN+rVV10", "starting_structure": "a measured one from the Crystallography Open Database"}, "values": {"mean_charges_e": {"Sb": 0.99, "S": 0.0, "I": -0.31}, "mean_basin_volumes_Å3": {"Sb": 26.6, "S": 25.3, "I": 45.1}}, "ground_state": {"method": "r²SCAN+rVV10", "program": "our DFT code", "energy_above_hull_meV_per_atom": 3, "magnetic_order": "none"}, "run_times": {"this_property": ["Our DFT code, r²SCAN+rVV10 single point with Bader charges (28 atoms, 64 k-points): 47 s on 16 vCPUs (Intel Xeon)."]}}